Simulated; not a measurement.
{"formula": "Fe3Co2Ni3", "space_group": "Immm", "property": "band gap", "method": {"name": "HSE06, without phonons or spin–orbit coupling", "program": "dft", "known_error": "In our tests HSE06 closed several narrow gaps, of up to 0.3 eV, and an optical one of 0.75 eV. A zero can also be false where the real crystal has a lower symmetry."}, "notes": ["The remaining notes are on the crystal's structure and ground state.", "r²SCAN puts the magnetic metals Cr, Fe and Co too low in energy beside many of their compounds, so one that has been made can seem unstable, most of all where that element is among its competing phases.", "r²SCAN can give a metal moments that are too large, or that the real one lacks, and can choose the wrong order."], "structure": {"cell": {"a": 3.489, "b": 3.56, "c": 14.267}, "sites": [["Fe", "2a", 0, 0, 0], ["Fe", "4j", 0.5, 0, 0.1262], ["Co", "4i", 0, 0, 0.248], ["Ni", "2c", 0.5, 0.5, 0], ["Ni", "4j", 0.5, 0, 0.3738]], "relaxed_in": "r²SCAN", "starting_structure": "a calculated one from the Alexandria database"}, "values": {"band_gap_eV": 0.0}, "ground_state": {"method": "r²SCAN", "program": "dft", "energy_above_hull_meV_per_atom": 116, "band_gap_eV": 0.0, "magnetic_order": "ferromagnetic"}, "notes_on_the_results": {"notes": ["Neither spin has a gap at the Fermi level in HSE06."]}, "run_times": {"this_property": ["HSE06 single point with band energies (8 atoms, 243 k-points, bands at 13 k-points, spin-polarised): 67 s on 16 vCPUs (AMD EPYC).", "HSE06 single point (8 atoms, 243 k-points, spin-polarised): 53 s on 16 vCPUs (AMD EPYC).", "Together these used 32 vCPU-minutes."]}}